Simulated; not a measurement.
{"formula": "Mn2Pd9Te", "space_group": "P4/mmm", "property": "plasma frequency and Fermi velocity", "method": {"name": "r²SCAN", "program": "The DFT code and BoltzTraP2 26.3.1", "known_error": "In our tests on 28 metals, its plasma frequencies missed the measured ones by 13% in the median and were mostly too high, most of all in the magnets Fe and FeSn, at 1.7 and 2.6 times the measured."}, "notes": ["BoltzTraP2 interpolated the bands from 702 irreducible k-points. The sums over the Fermi surface are at 300 K, without spin–orbit coupling. The plasma frequency is Drude's, unscreened. All electrons are taken to have one mean free path λ, which isn't calculated. Correlations that make electrons heavier are left out.", "These are the figures of the magnetic order that is given, and can change much with that order.", "The remaining notes are on the crystal's structure and ground state.", "r²SCAN can give a metal moments that are too large, or that the real one lacks, and can choose the wrong order."], "caution": "The crystal's structure or ground state is in some doubt; see the notes after the results.", "structure": {"cell": {"a": 3.947, "c": 11.911}, "sites": [["Mn", "2g", 0, 0, 0.3405], ["Pd", "1c", 0.5, 0.5, 0], ["Pd", "2e", 0, 0.5, 0.5], ["Pd", "2h", 0.5, 0.5, 0.3377], ["Pd", "4i", 0, 0.5, 0.1757], ["Te", "1a", 0, 0, 0]], "relaxed_in": "r²SCAN", "starting_structure": "a calculated one from the Alexandria database"}, "values": {"plasma_frequency_eV": 3.66, "rms_fermi_velocity_1e5_m_per_s": 3.3, "resistivity_times_mean_free_path_1e-16_ohm_m2": 14.8, "lowest_plasma_frequency_eV": 3.37, "highest_plasma_frequency_eV": 3.8, "resistivity_times_mean_free_path_along_best_axis_1e-16_ohm_m2": 13.7, "resistivity_times_mean_free_path_along_worst_axis_1e-16_ohm_m2": 17.5, "spin_polarisation_of_current_percent": 32}, "ground_state": {"method": "r²SCAN", "program": "dft", "energy_above_hull_meV_per_atom": 41, "magnetic_order": "ferromagnetic", "kind_of_order_is_decided_in_this_method": false}, "notes_on_the_results": {"notes": ["The plasma frequency is 3.80 eV in the ab plane and 3.37 along c, with a root mean square of 3.66.", "The resistivity times λ is 13.7 × 10⁻¹⁶ Ω m² in the ab plane and 17.5 along c, with a harmonic mean of 14.8.", "The mean plasma frequency is 2.98 eV for the majority spin and 2.13 eV for the minority spin, which add in squares. In these sums the two spins have 0.25 and 0.48 states per eV and atom, with root-mean-square velocities of 4.58 and 2.37 × 10⁵ m/s. With one relaxation time, the current's spin polarisation is 32%, in favour of the majority spin.", "The remaining notes are on the crystal's structure and ground state.", "The magnetic order is undecided, since the lowest states are too close to rank with confidence."]}, "run_times": {"this_property": ["r²SCAN single point with band energies, 8 runs (12 atoms, 648 k-points, spin-polarised): from 25 s (bands at 56 k-points) to 59 s (bands at 320 k-points) on 16 vCPUs (AMD EPYC), summing to 6.2 min.", "BoltzTraP2, band interpolation and Boltzmann transport, 4 runs (12 atoms): from 6 s (16 bands, 56 irreducible k-points) to 10 s (17 bands, 702 irreducible k-points) on 4 vCPUs (AMD EPYC), summing to 33 s.", "Together these used 1.7 vCPU-hours."]}}